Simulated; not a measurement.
{"formula": "Ba2Co2PaO6", "space_group": "R-3m", "property": "refractive index and optical absorption", "method": {"name": "r²SCAN+U by independent particles, moved to HSE06's gap, without excitons, local fields, phonons or spin–orbit coupling", "program": "dft", "known_error": "We have no test on magnets, and in our tests on 54 other crystals with direct gaps over 1.2 eV, it missed the refractive index measured below the gap by 3% on average."}, "notes": ["In a magnet one shift for all transitions is crude, and those within an ion's own shell, which colour many such crystals, are missing. If p, d or f levels of Pa form a band edge, spin–orbit coupling mixes them, which can brighten a weak or forbidden transition, though not one that parity forbids, and can shrink the spread between polarisations. r²SCAN+U misplaces the f levels of Pa, so the transitions from or to them are unreliable.", "The onsets share the error of HSE06's gap. In our tests on 44 magnetic insulators of 3d metals, HSE06 missed the measured gap, mostly an edge of absorption, by 0.7 eV on average, and was usually too wide.", "The remaining notes are on the crystal's structure and ground state.", "Few compounds of Pa have been made, so a missing competing phase is likelier than usual.", "In our tests on oxides, the gap in r²SCAN with a U missed measured ones by 0.5 eV on average, and was about as often too wide as too narrow.", "r²SCAN+U can choose the wrong magnetic order, or give one to a crystal that really has none."], "caution": "The crystal's structure or ground state is in some doubt; see the notes after the results.", "values": {"refractive_index_at_long_wavelengths": 2.08, "electronic_permittivity": 4.31, "refractive_index_at_589_nm": 2.16, "refractive_index_at_589_nm_by_polarisation": {"across c": 2.1, "along c": 2.29}, "birefringence_at_long_wavelengths": 0.143, "birefringence_at_589_nm": 0.197, "abbe_number": 15, "onset_of_direct_absorption_at_1_per_μm_eV": 3.31, "onset_above_band_gap_eV": 0.14, "onset_of_direct_absorption_at_10_per_μm_eV": 3.48, "direct_absorption_at_589_nm_per_μm": 0, "efficiency_of_an_ideal_solar_cell_0.5_μm_thick_by_direct_absorption_percent": 2.3}, "structure": {"cell": {"a": 6.154, "c": 16.856}, "sites": [["Ba", "6c", 0, 0, 0.2178], ["Co", "6c", 0, 0, 0.4309], ["Pa", "3a", 0, 0, 0], ["O", "18h", 0.1559, 0.8441, 0.0829]], "relaxed_in": "r²SCAN+U (U = 2.3 eV on Co)", "starting_structure": "a calculated one from the Alexandria database"}, "ground_state": {"method": "r²SCAN+U", "program": "dft", "energy_above_hull_meV_per_atom": 159, "magnetic_order": "antiferromagnetic"}, "notes_on_the_results": {"notes": ["Every transition is moved up by 0.90 eV, which makes the least direct gap 3.22 eV, as in HSE06. The band gap in HSE06 is 3.17 eV, and without phonons nothing is absorbed between the two.", "The transition across r²SCAN+U's least direct gap is forbidden or nearly so: its Kane energy 2|p|²/m is under 0.01 eV. No transition at that point up to 3.0 eV higher has a mean Kane energy of 1 eV.", "Some polarisation reaches 1 per μm at 3.26 eV, and at 3.43 eV all of them do, a spread of 0.17 eV. By axis, it is first reached at 3.26 eV across c and 3.43 eV along c.", "Up to 10 eV, the mean ε₂, smoothed by 0.1 eV, has peaks of 4.0 at 3.7 eV, 3.5 at 6.2 eV and 5.3 at 8.7 eV.", "Sunlight (AM1.5G) offers 1.2 mA/cm² above the band gap of 3.17 eV, of which a film 500 nm thick on a mirror, with no reflection at its front, absorbs 0.9 by direct transitions. With only the radiative loss of a perfect absorber with that gap, a film's efficiency would be 2.3%.", "The remaining notes are on the crystal's structure and ground state.", "The lowest calculated mixture of competing phases rests on the fitted energy of Co, with which that metal's compounds are usually off by 0.1 eV for each of its atoms, and seldom by over 0.3. Alloys and other metal-rich compounds of Co are left out in r²SCAN+U, and one of them might lower the mixture."]}, "run_times": {"this_property": ["HSE06 single point with band energies (22 atoms, 25 k-points, bands at 4 k-points, spin-polarised): 6.4 min on 16 vCPUs (Intel Xeon).", "r²SCAN+U single point with independent-particle optics, 2 runs (22 atoms, 108 k-points, spin-polarised): 70 s (1 k-point for the optics, 98 empty bands) and 41 min (139 empty bands, k·p interpolation between the k-points) on 16 vCPUs (Intel Xeon).", "Together these used 13 vCPU-hours."]}}